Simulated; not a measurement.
{"step": "Al(CH3)2I* → Al(CH3)I* + CH3*", "face": "Cu(111)", "about": "Part of a network of reactions for the thermal atomic layer deposition of Cu on itself. The slab was cut from the crystal at rev-vdW-DF2's lattice (a = 3.608 Å), and is 6.2 Å thick, with its lowest 50% of atoms held. In rev-vdW-DF2's tests of this slab with Cl, CO and an adatom, a finer k-mesh than the energies' moved an energy of adsorption by up to 0.02 eV (1.4%), a wider cell (where the site was the same) by 0.03 eV (2.2%), and more held layers by 0.04 eV (3.0%), where the percentages are of those energies' mean size.", "method": "Plane-wave PAW DFT in our DFT code. rev-vdW-DF2 made the structures and vibrations, from starts that learned potentials proposed, and r²SCAN+rVV10, optB88-vdW and RPBE are single points on those structures. optB88-vdW is close kin to rev-vdW-DF2, so their agreement shows little, and RPBE has no dispersion, so it binds large fragments too weakly. A star marks what is adsorbed. Each fragment is alone in its cell on a clean face, where a film that grows is crowded and rough. Energies are electronic, with no zero-point energy unless they say so. The slab is Cu64, with its lowest 32 atoms held, in a cell of 0.90 nm² by 25 Å, with a dipole correction. Its k-mesh is 2×2 shifted for structures and 4×4 shifted for energies, which are extrapolated from a Gaussian smearing of 0.2 eV. Each energy had a search for lower electronic states. rev-vdW-DF2's also tested for a magnet, and the other methods have spin only where it found one. Wavenumbers are with the slab held still, so by the reduced mass the stretch of a bond to one of its atoms is too low, by up to about half where that atom is much the lighter. Reactants and products are each at their lowest found, and apart, from runs that aren't among those timed here. Free molecules and solids were relaxed in rev-vdW-DF2 too, in cells and meshes of their own, and each method has one cutoff for them and the slab. Atoms count as bonded within 1.22 times the sum of their covalent radii plus 0.1 Å, and hollows of different stacking aren't told apart.", "search": "The learned potential PET-MAD began 18 scans and 40 guesses with the bonds half made, and refined the lowest, which it also tried at 24 other places. Another learned potential climbed from 32 copies of the lowest tops. DFT tried 2 of the lowest paths, and a lower one may exist. Moves between sites and conformers are taken to be faster than the step. One calculator jumped between all these structures, which is the likely cause of any warning on its trajectory's energy.", "known_errors": ["Against 15 barriers of small molecules on Ru, Rh, Ir and NiAl, derived from measurements (three are those of functionals that match molecular beams, one of them RPBE), the mean absolute error was 0.41 eV (46% of the mean size) in rev-vdW-DF2, 0.50 (55%) in r²SCAN+rVV10, 0.35 (39%) in optB88-vdW and 0.16 (18%) in RPBE. On average rev-vdW-DF2 put the 7 from the gas 0.56 eV (77%) too low, the 5 splittings on the surface 0.29 eV (31%) too low and the 3 recombinations 0.28 eV (22%) too high. In rev-vdW-DF2, 29 differences between them of over 0.2 eV (0.87 on average) were 58% off, and 86% had the right sign. So rev-vdW-DF2 missed our pass mark (0.2 eV and 25%, with differences under 50% off and 85% right in sign). RPBE met it. Trends between faces are barely tested. No measured case had a halogen, a precursor or a large ligand, or was on Mo or a silicide.", "In all 26 whole reactions that were checked against tabulated enthalpies (of metal halides, carbonyls and RuO₄), all four methods put the way from the gaseous precursor to the film too far uphill, by a mean 1.6 to 1.9 eV a molecule (47% to 57% of the mean size). Their spread doesn't show this error, and how it's shared among the steps is unknown.", "A random 162 steps were searched again on PET-MAD alone, about three times as hard and from another seed. In rev-vdW-DF2 its top was over 0.1 eV lower (about 14% of a typical barrier) in 24, and that much higher in 11. Only 10 of the lower ones were converged saddles that lead to the products, and those were at most 0.5 eV lower.", "As a test of the program alone, VASP made r²SCAN+rVV10 single points on the same structures for 1099 steps of smaller fragments without spin. Its barriers differed from our DFT code's by a mean 0.004 eV (0.6% of their mean size), and by at most 0.03."], "outcome": "The top is a saddle that was converged on DFT's forces, with a negative curvature along its mode. DFT relaxations from its two sides gave the structures before and after it. Those could stop at 0.05 eV/Å, so either may be a shelf and no true minimum.", "top_above_the_reactants_eV": {"rev-vdW-DF2": 0.65, "r²SCAN+rVV10": 0.6, "optB88-vdW": 0.73, "RPBE": 0.78, "range": "0.18 eV, 26% of their mean size (0.13 eV without RPBE)"}, "top_above_the_free_molecule_eV": {"rev-vdW-DF2": -0.99, "r²SCAN+rVV10": -1.45, "optB88-vdW": -0.94, "RPBE": 0.3, "range": "1.75 eV, 190% of their mean size (0.51 eV without RPBE)", "signs": "differ, but only by RPBE's"}, "reaction_energy_eV": {"rev-vdW-DF2": 0.4, "r²SCAN+rVV10": 0.25, "optB88-vdW": 0.52, "RPBE": 0.54, "range": "0.29 eV, 68% of their mean size (0.27 eV without RPBE)", "signs": "agree"}, "rates": {"about": "By transition-state theory, at kT/h over the highest in free energy of the top and the two sides, with no tunnelling, diffusion or count of equivalent paths. Where two fragments meet, a constant is per site, and is to be multiplied by both coverages. The adsorbate's atoms vibrate harmonically on a rigid slab, with imaginary modes and those under 50 cm⁻¹ raised to that, which understates the entropy of what is loosely bound.", "°C": [200, 300, 400], "forward": {"rev-vdW-DF2_zero_point_change_to_the_top_eV": -0.02, "rev-vdW-DF2_prefactor_over_the_top_at_300_°C_per_s": "1.0e+12", "log10_rate_constant_per_s": {"rev-vdW-DF2": [5.3, 6.4, 7.3], "r²SCAN+rVV10": [5.8, 6.9, 7.7], "optB88-vdW": [4.5, 5.8, 6.7], "RPBE": [3.9, 5.3, 6.3], "range": [1.9, 1.6, 1.4], "range_without_RPBE": [1.3, 1.1, 1.0]}}, "backward": {"rev-vdW-DF2_zero_point_change_to_the_top_eV": 0.0, "rev-vdW-DF2_prefactor_over_the_top_at_300_°C_per_s": "2.2e+12", "log10_rate_constant_per_s": {"rev-vdW-DF2": [9.6, 10.1, 10.4], "r²SCAN+rVV10": [8.6, 9.3, 9.7], "optB88-vdW": [10.1, 10.5, 10.8], "RPBE": [9.7, 10.2, 10.5], "range": [1.5, 1.2, 1.1], "range_without_RPBE": [1.5, 1.2, 1.1]}}, "from_the_gas": {"about": "Of an ideal gas that is trapped at every collision, and then either leaves or takes this step, on 15 sites a nm².", "collisions_per_site_and_s_at_10_Pa": [6000.0, 5400.0, 5000.0], "log10_chance_per_collision": {"rev-vdW-DF2": [0.0, 0.0, 0.0], "r²SCAN+rVV10": [0.0, 0.0, 0.0], "optB88-vdW": [0.0, 0.0, 0.0], "RPBE": [-8.7, -8.0, -7.4], "range": [8.7, 8.0, 7.4], "range_without_RPBE": [0.0, 0.0, 0.0]}}}, "in_rev-vdW-DF2": {"apart": {"Al(CH3)2I*": "Al to 3 Cu; I to 3 Cu", "Al(CH3)I*": "Al to 3 Cu; I to 3 Cu", "CH3*": "C to 3 Cu"}, "along_the_path": {"before": {"eV_against_the_top_on_the_structures_mesh": -0.62, "parting_Al1–C6_Å": 1.98, "bonded": "Al to 3 Cu; I to 3 Cu"}, "top": {"eV_against_the_top_on_the_structures_mesh": 0.0, "parting_Al1–C6_Å": 3.03, "bonded": "Al to 3 Cu; C to 2 Cu; I to 3 Cu"}, "after": {"eV_against_the_top_on_the_structures_mesh": -0.16, "parting_Al1–C6_Å": 4.19, "bonded": "Al to 3 Cu; C to 3 Cu; I to 3 Cu"}}, "at_the_top": {"bonds_to_the_slab_Å": {"Al1–Cu(s)": [2.36, 2.47, 2.6], "C6–Cu(s)": [2.1, 2.34], "I10–Cu(s)": [2.78, 2.88, 2.91]}, "own_bonds_Å": {"Al1–C2": 1.96, "Al1–I10": 2.93}, "bader_charge_e": 0.3, "bader_charges_e": {"Al1": 1.71, "C2": -0.73, "C6": -0.34, "I10": -0.41}, "work_function_eV": {"clean": 5.02, "with_it": 4.43}, "d_band_centre_of_the_bonded_atoms_when_clean_eV": -2.44, "largest_move_of_a_slab_atom_Å": 0.25, "wavenumbers_cm-1": "39i 22 42 73 74 99 104 113 128 154 227 231 342 570 613 626 640 655 1164 1165 1356 1390 1394 1398 2774 2926 2932 2999 3013 3023", "structure_Å": "Al1 0.00 0.00 1.97; C2 -0.37 0.47 3.83; H3 -1.24 1.14 3.88; H4 0.50 1.00 4.26; H5 -0.56 -0.42 4.45; C6 -2.14 -2.15 2.00; H7 -2.79 -3.06 2.07; H8 -2.68 -1.38 2.56; H9 -1.23 -2.43 2.54; I10 2.15 -1.94 2.44; Cu(s) -0.32 1.15 -0.07; Cu(s) 0.96 -1.08 -0.04; Cu(s) -1.60 -1.12 0.25; Cu(s) -2.85 -3.27 0.07; Cu(s) 2.25 -3.33 0.04; Cu(s) 3.53 -1.08 0.03"}}, "notes": ["No barrier was sought between the gas and its adsorbed state."], "run_times": ["a search for a fragment's poses with the learned potential PET-MAD (74 atoms): 416 s on 16 vCPUs (Intel Xeon).", "a search for a step's saddles with the learned potential PET-MAD (74 atoms): 782 s on 16 vCPUs (AMD EPYC).", "rev-vdW-DF2 search for a saddle and its ends in our DFT code, with the learned potential PET-MAD choosing the steps (74 atoms): 1,099 s on 16 vCPUs (Intel Xeon).", "rev-vdW-DF2 relaxation of a slab in our DFT code (64 atoms): 33 s on 16 vCPUs (AMD EPYC).", "rev-vdW-DF2 single point on a slab in our DFT code, with a search for lower electronic states, 3 runs (64 to 74 atoms): 22 to 703 s each on 16 vCPUs (AMD EPYC, Intel Xeon).", "r²SCAN+rVV10 single point on a slab in our DFT code, with a search for lower electronic states, 2 runs (64 to 74 atoms): 210 to 916 s each on 16 vCPUs (AMD EPYC, Intel Xeon).", "optB88-vdW single point on a slab in our DFT code, with a search for lower electronic states, 2 runs (64 to 74 atoms): 73 to 167 s each on 16 vCPUs (Intel Xeon).", "RPBE single point on a slab in our DFT code, with a search for lower electronic states, 2 runs (64 to 74 atoms): 50 to 57 s each on 16 vCPUs (AMD EPYC).", "searches for saddles and their ends with a learned potential, and not DFT (74 atoms): 35 s on one shared H100.", "rev-vdW-DF2 force constants of an adsorbate by finite differences in our DFT code, 2 runs (74 atoms): 508 to 643 s each on 16 vCPUs (AMD EPYC, Intel Xeon)."]}